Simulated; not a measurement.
{"formula": "K4Nb2S11", "space_group": "Pca2_1", "property": "the gap in a hybrid whose share of exact exchange follows the crystal's screening", "method": {"name": "a dielectric-dependent hybrid, starting from the crystal as relaxed in r²SCAN+rVV10", "program": "dft", "run_in": "DD-r²SCANH with r²SCAN's spin–orbit coupling", "in_general": "DD-r²SCANH is r²SCAN with a share 1/ε∞ of exact exchange at every range. Elements beyond Ni bring spin–orbit coupling, except beside some lanthanides. Zero-point motion, narrowing wide gaps by up to 1 eV, is omitted. Allowing for both, over 39 solids (Riemelmoser et al., 2026, Nat. Commun. 17, 8323) its mean error was 0.1 eV for gaps under 4.5 eV and 0.4 above. HSE06 rivals it only below 2 eV. The DFT code gives the permittivity and the levels, and our own scripts find the band edges among them.", "caveats": ["This hybrid has no fitted number, but its authors chose r²SCAN as its base by agreement with measured band gaps, and this crystal may have been among those compared."]}, "caution": "Some of these results are doubtful; see the notes after them.", "values": {"band_gap_by_DD-r²SCANH_in_eV": 2.99, "excess_of_the_least_direct_gap_over_the_band_gap_by_DD-r²SCANH_in_eV": null, "electronic_permittivity_by_r²SCAN": 4.53}, "structure": {"cell": {"a": 13.093, "b": 7.417, "c": 17.83}, "sites": [["K", "4a", 0.038, 0.2102, 0], ["K", "4a", 0.0853, 0.1824, 0.2973], ["K", "4a", 0.2121, 0.8024, 0.1504], ["K", "4a", 0.226, 0.6494, 0.8983], ["Nb", "4a", 0.0635, 0.259, 0.7453], ["Nb", "4a", 0.1211, 0.2046, 0.5562], ["S", "4a", 0.0192, 0.4737, 0.6432], ["S", "4a", 0.0221, 0.0237, 0.6498], ["S", "4a", 0.0478, 0.7609, 1.0016], ["S", "4a", 0.0608, 0.4025, 0.4502], ["S", "4a", 0.0836, 0.7463, 0.309], ["S", "4a", 0.1023, 0.5817, 0.7313], ["S", "4a", 0.1636, 0.0113, 0.8003], ["S", "4a", 0.184, 0.2559, 0.8538], ["S", "4a", 0.1904, 0.9745, 0.493], ["S", "4a", 0.2355, 0.415, 0.0725], ["S", "4a", 0.2473, 0.2347, 0.6604]], "relaxed_in": "r²SCAN+rVV10", "starting_structure": "a measured one from the Crystallography Open Database"}, "notes_on_the_results": {"notes": ["The DFT code calculated the crystal as relaxed in r²SCAN+rVV10, with no atom moved, in the dielectric-dependent hybrid DD-r²SCANH, which here is r²SCAN with 22.1% exact exchange at every range.", "That share is the inverse of the electronic permittivity, which by perturbation theory in r²SCAN is 4.53, the mean of the principal values 4.34, 4.36 and 4.89.", "Band gap in DD-r²SCANH, with r²SCAN's change from spin–orbit coupling: 2.99 eV. Without the coupling the band gap is 3.00 eV, direct, at the zone-boundary point k = (0, 0.5, 0). Here k is in the reciprocal axes of the conventional cell.", "The hybrid's own run with the coupling didn't finish, so the change that the coupling makes is r²SCAN's. Where that change is large, the gap may be up to 0.2 eV too wide. Whether it is direct with the coupling isn't known."], "on_the_method": {"caveats": ["The hybrid's own run with the coupling didn't finish, so the change that the coupling makes is r²SCAN's. Where that change is large, the gap may be up to 0.2 eV too wide."]}}, "run_times": {"this_calculation": ["r²SCAN DFPT permittivity and Born charges with their ground state (68 atoms, 8 k-points, further k-points of its own for the field's response): 1.7 min on 16 vCPUs (AMD EPYC).", "r²SCAN-based global hybrid single point with band energies (68 atoms, 4 k-points, bands at 7 k-points): 2.6 h on 32 vCPUs (Intel Xeon).", "r²SCAN+SOC single point with band energies (68 atoms, 4 k-points, with a search for the band edges over many further k-points): 1.9 min on 16 vCPUs (AMD EPYC).", "The DFT code, check of an input that wasn't run, unfinished: 29 s on 32 vCPUs (AMD EPYC).", "r²SCAN single point, 2 runs (68 atoms): 29 s (6 k-points) and 45 s (45 k-points) on 16 vCPUs (AMD EPYC).", "r²SCAN single point with band energies, 2 runs (68 atoms, 6 k-points): 69 s (bands at 31 k-points) and 2.0 min (bands at 29 k-points) on 16 vCPUs.", "Together these used 87 vCPU-hours."]}}